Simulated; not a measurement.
{"formula": "Ta4Mo3", "space_group": "C2/m", "property": "optical response and colour of a metal", "method": {"name": "r²SCAN", "program": "dft", "known_error": "In our tests on 21 metals, its reflectance near 633 nm missed the measured one by 4 percentage points in the median, but by 19 to 28 in copper, TiN and AuAl₂, and in an earlier test by 38 in VN."}, "notes": ["The spectrum is that of independent particles, without local fields or spin–orbit coupling. The free electrons' damping isn't calculated, but taken as 0.1 eV. The transitions between bands are smeared by 0.1 eV, and their lifetimes, which would smooth peaks and dips, are left out.", "A reflectance is a flat surface's at normal incidence, and the colour is that of its mirror reflection in daylight. They and ε are means over polarisations. The film is free-standing and has that mean ε, and the sunlight is AM1.5G. The sphere is far smaller than the wavelength, and a value for a range is a mean over photon energy.", "The lowest plasmon is taken as the first energy at which ε₁ rises through zero with an ε₂ under 2, or under 5 if that zero is sharp. The strongest peak of energy loss can lie far higher. Over 8 eV ε₁ often grazes zero, so the plasmon can be many eV wide, and another zero could have counted. Its energy hasn't been tested against measurement."], "values": {"unscreened_plasma_energy_of_free_electrons_eV": 6.39, "least_unscreened_plasma_energy_over_polarisations_eV": 5.21, "polarisation_of_plasmon_and_onset": "in the direction in which the crystal conducts best", "lowest_plasmon_eV": 14.56, "interband_onset_eV": null, "reflectance_percent": {"450 nm": 53, "550 nm": 55, "633 nm": 56, "650 nm": 57}, "permittivity_at_633_nm": {"ε1": -0.04, "ε2": 24}, "interband_ε2": {"0.5 eV": 60, "0.75 eV": 42, "1 eV": 32, "1.25 eV": 34, "1.5 eV": 27, "2 eV": 23, "3 eV": 21, "5 eV": 19}, "plasmonic_quality_−ε1/ε2_at_633_nm": 0.0, "colour_CIELAB": {"L*": 79, "a*": 0, "b*": 2, "C*": 2}, "sunlight_absorbed_by_an_opaque_piece_percent": 36, "daylight_through_a_10_nm_film_percent": 19, "width_of_hyperbolic_range_eV": 0.0, "absorption_of_a_small_sphere_in_water_um2_per_um3": {"400 to 700 nm": 11, "700 to 1350 nm": 4.5}, "mean_interband_ε2_from_800_to_2500_nm": 37}, "structure": {"cell": {"a": 10.329, "b": 3.22, "c": 7.158, "beta": 97.66}, "sites": [["Ta", "4i", 0.2946, 0, 0.8563], ["Ta", "4i", 0.4317, 0, 0.288], ["Mo", "2a", 0, 0, 0], ["Mo", "4i", 0.1474, 0, 0.4338]], "relaxed_in": "r²SCAN", "starting_structure": "a calculated one from the Alexandria database"}, "ground_state": {"method": "r²SCAN", "program": "dft", "energy_above_hull_meV_per_atom": 2, "magnetic_order": "none"}, "notes_on_the_results": {"notes": ["The free electrons' plasma energy is 6.39 eV (7.1 along b, 6.6 at 4° from c and 5.2 nearly perpendicular to the bc plane). The plasmon is given for light polarised in the direction in which the crystal conducts best. That polarisation's ε₁ first rises through zero at 1.79 eV, but with an ε₂ of 22 that is too damped to count as a plasmon. The lowest zero that is sharp, or has little loss, is the plasmon at 14.56 eV.", "For light polarised in the direction in which the crystal conducts best, the ε₂ of the transitions between bands is already over 1 at 0.3 eV, the lowest energy that is looked at, so no onset is given. A clear window, in which it stays under 1 just above the plasmon, is looked for only where the plasmon lies under 5 eV.", "At 633 nm, by axis, ε is −2.1 + 25i perpendicular to the bc plane, 0.11 + 22i along c and 1.8 + 24i along b. Depending on the polarisation, the reflectance runs from 55 to 59%, a contrast of 3 points by the unrounded values.", "The absorption of a small sphere of it in water has no strong, clear peak between 0.5 and 5 eV, but rises to 29 μm² per μm³ by 5 eV. The sphere's plasmon needs ε₁ near −3.5 and a small ε₂.", "From 1.79 eV to 2.23 eV, ε₁ is negative for one polarisation and positive for another, and that is the widest of several such stretches. But to count as hyperbolic it has to be larger in size than ε₂ in both, and no such range is 0.05 eV wide. Within that stretch it comes nearest at 1.97 eV, where ε is −2.0 + 25i perpendicular to the bc plane and 1.9 + 24i along b."]}, "run_times": {"this_property": ["r²SCAN single point with independent-particle optics (7 atoms, 540 k-points, 270-point k-mesh for the optics, 120 bands, k·p interpolation between the k-points): 2.5 min on 4 vCPUs (AMD EPYC)."]}}